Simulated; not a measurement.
{"formula": "Be2PN3", "space_group": "Cmc2_1", "property": "point defect", "of": {"defect": "Mn on Be's site"}, "method": {"name": "HSE06 supercell at one k-point, with the atoms held where r²SCAN left them after a search in PBEsol, and corrected for its size", "program": "VASP 6.6.1, with our DFT code for the band gap and the permittivities, and pydefect 0.10.1 for the correction", "known_error": "Twelve levels of V to Ni in five semiconductors, none an oxide or halide, lay 0.2 eV too near the valence band on average and up to 0.75."}, "notes": ["Charges from +3 to −3 were calculated, in a supercell of 96 atoms whose images lie 9.7 Å apart. There, at one mean-value k-point, away from Γ, VASP relaxed 36 defect structures with PBEsol, and then, with r²SCAN, the best at each charge that the defect held. A relaxation stops, often at its first step in the second functional, once it is predicted to gain under 4 meV more in the first or 8 meV in the second, and that gain is counted. One that runs out of steps may have up to 50 meV left. The size correction (after Kumagai and Oba) uses a static permittivity of 8.3 to 9.4 by axis.", "Only the nearest neighbours are listed, so longer bonds may be left out.", "The remaining notes are on the crystal's structure and ground state.", "The gap in r²SCAN is typically 20 to 30% too narrow, by our tests."], "caution": "Some of these results are doubtful; see the notes after them.", "values": {"host_band_gap_eV": 6.33, "stable_charges": [2, 1, 0, -1, -2, -3], "transition_levels": [{"charges": "+2/+1", "above_valence_band_eV": 0.41, "below_conduction_band_eV": 5.92}, {"charges": "+1/0", "above_valence_band_eV": 1.86, "below_conduction_band_eV": 4.47}, {"charges": "0/-1", "above_valence_band_eV": 5.48, "below_conduction_band_eV": 0.85}, {"charges": "-1/-2", "above_valence_band_eV": 5.99, "below_conduction_band_eV": 0.34}, {"charges": "-2/-3", "above_valence_band_eV": 6.26, "below_conduction_band_eV": 0.07}]}, "structure": {"cell": {"a": 8.428, "b": 4.873, "c": 4.564}, "sites": [["Be", "8b", 0.1714, 0.1613, 0], ["P", "4a", 0, 0.3236, 0.484], ["N", "4a", 0, 0.3509, 0.8554], ["N", "8b", 0.16, 0.1733, 0.3794]], "relaxed_in": "r²SCAN", "starting_structure": "a calculated one, made by putting other elements into a structure from the Materials Project or the Crystallography Open Database and relaxing it with the learned potential PET-OMat"}, "ground_state": {"method": "r²SCAN", "program": "our DFT code", "energy_above_hull_meV_per_atom": 0, "magnetic_order": "none"}, "notes_on_the_results": {"notes": ["VASP then ran HSE06 on seven of the defect's structures and on the perfect cell, with the atoms held. Those are the states that were stable in r²SCAN or might become so, with any other spin that lay lowest in PBEsol but that neither of the two could hold, and the hybrid hasn't tested any other charge. The valence-band top is the perfect cell's highest level, moved by r²SCAN's step from its k-point to the true top, and the gap of 6.3 eV is HSE06's by our DFT code.", "As the Fermi level rises through the gap, the defect's charge goes from +2 to +1, then 0, then −1, then −2, then −3. (+2/+1) lies 0.41 eV above the valence-band top and 5.92 eV below the conduction-band bottom. (+1/0) lies 1.86 eV above the valence-band top and 4.47 eV below the conduction-band bottom. (0/−1) lies 5.48 eV above the valence-band top and 0.85 eV below the conduction-band bottom. (−1/−2) lies 5.99 eV above the valence-band top and 0.34 eV below the conduction-band bottom. (−2/−3) lies 6.26 eV above the valence-band top and 0.07 eV below the conduction-band bottom.", "Counting from the valence-band top, the study from r²SCAN's energies, in the same gap, has (+3/+2) at 0.07 eV; (+2/+1) at 0.99 eV; (+1/0) at 2.32 eV; (0/−1) at 5.31 eV; (−1/−2) at 5.76 eV; (−2/−3) at 6.14 eV.", "At a charge of +2, with three unpaired electrons and 88% of the atoms' spin on one Mn, it has 4 N at 1.83 to 1.93 Å, where Be had 4 N at 1.72 to 1.84 Å. At a charge of +1, with four unpaired electrons and 94% of the atoms' spin on one Mn, it has 4 N at 1.89 to 2.00 Å, where Be had 4 N at 1.72 to 1.84 Å. At a charge of 0, with five unpaired electrons and 95% of the atoms' spin on one Mn, it has 4 N at 1.96 to 2.03 Å, where Be had 4 N at 1.72 to 1.84 Å. At a charge of −1, with four unpaired electrons and 93% of the atoms' spin on one Mn, it has 4 N at 1.94 to 2.07 Å, where Be had 4 N at 1.72 to 1.84 Å. At a charge of −2, with three unpaired electrons and 89% of the atoms' spin on one Mn, it has 4 N at 1.94 to 2.12 Å and 2 P at 2.33 Å, where Be had 4 N at 1.72 to 1.84 Å, and lies 0.3 Å off the site.", "Where Mn has a partly filled d or f shell, its levels are less sure, since its structures and spins come from semilocal functionals, and a hybrid too can misplace such a shell. That near the conduction-band bottom, and at so high a charge, (−2/−3) may not lie in the gap at all, given the error of the correction for the cell's size.", "In the study in r²SCAN, the last electron at a charge of −3 is bound hardly more deeply, if at all, than one that traps itself in the perfect crystal, which gains perhaps 0.21 eV with its self-interaction avoided. So it may belong or pass to the host, and that charge may not be stable. HSE06 often makes so wide a gap too narrow, by a few tenths of an eV or, in the widest, by over 2 eV, so levels may lie further from one edge or both than is given, and one just inside the true gap may be missed."]}, "run_times": {"this_property": ["Our DFT code, r²SCAN single point (12 atoms, 90 k-points): 3 s on 4 vCPUs (AMD EPYC 9R45).", "Our DFT code, HSE06 single point with band energies (12 atoms, 64 k-points, bands at 4 k-points): 15 s on 16 vCPUs (AMD EPYC).", "Our DFT code, r²SCAN single point with band energies (12 atoms, 216 k-points, bands at 4 k-points): 4 s on 4 vCPUs (AMD EPYC 9R45).", "Our DFT code, r²SCAN DFPT Γ-point phonons, permittivity and Born charges with their ground state (12 atoms, 90 k-points, further k-points of its own for the field's response): 14 s on 16 vCPUs (AMD EPYC).", "pydefect, finite-size charge corrections, 43 runs: 2 to 3 s each on 4 vCPUs, summing to 88 s.", "Its runs, timed or not, include those on the perfect crystal, and the semilocal search for the defect's structures."]}}